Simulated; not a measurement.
{"formula": "HfP2O7", "space_group": "Pa-3", "property": "refractive index and optical absorption", "method": {"name": "r²SCAN by independent particles, moved to HSE06's gap, without excitons, local fields, phonons or spin–orbit coupling", "program": "dft", "known_error": "In our tests on 54 crystals with direct gaps over 1.2 eV, it missed the refractive index measured below the gap by 3% on average, while Abbe numbers were about a quarter too high, and absorption near the edge was often only half the measured."}, "notes": ["The onsets share the error of HSE06's gap. In our tests on 19 crystals other than halides to which it gave over 6 eV, HSE06 missed the measured gap, mostly an edge of absorption, by 0.65 eV on average, and was usually too narrow.", "The remaining notes are on the crystal's structure and ground state.", "The gap in r²SCAN is typically 20 to 30% too narrow, by our tests."], "caution": "Some of these results are doubtful; see the notes after them.", "values": {"refractive_index_at_long_wavelengths": 1.6, "electronic_permittivity": 2.55, "refractive_index_at_589_nm": 1.61, "abbe_number": 59, "onset_of_direct_absorption_at_1_per_μm_eV": 7.49, "onset_above_band_gap_eV": 0.24, "onset_of_direct_absorption_at_10_per_μm_eV": 7.62, "direct_absorption_at_589_nm_per_μm": 0, "efficiency_of_an_ideal_solar_cell_0.5_μm_thick_by_direct_absorption_percent": 0.0}, "structure": {"cell": {"a": 8.427}, "sites": [["Hf", "4a", 0, 0, 0], ["P", "8c", 0.3922, 0.3922, 0.3922], ["O", "4b", 0.5, 0.5, 0.5], ["O", "24d", 0.0572, 0.7228, 0.4205]], "relaxed_in": "r²SCAN", "starting_structure": "a calculated one from the Materials Cloud three-dimensional crystals database, as copied in the data set Massive Atomic Diversity"}, "ground_state": {"method": "r²SCAN", "program": "dft", "energy_above_hull_meV_per_atom": 18, "magnetic_order": "none"}, "notes_on_the_results": {"notes": ["Every transition is moved up by 1.23 eV, which makes the least direct gap 7.32 eV, as in HSE06. The band gap in HSE06 is 7.25 eV, and without phonons nothing is absorbed between the two.", "The transition across r²SCAN's least direct gap, at Γ, is forbidden or nearly so: its Kane energy 2|p|²/m is under 0.01 eV. The first transition at that point whose mean Kane energy is 1 eV or more lies 0.28 eV higher.", "Up to 14 eV, the mean ε₂, smoothed, has peaks of 4.4 at 7.9 eV, 1.7 at 10.0 eV and 2.3 at 11.7 eV.", "Spin–orbit coupling, which is left out, narrows the least direct gap by 0.05 eV, and may move the onsets by as much.", "The remaining notes are on the crystal's structure and ground state.", "The crystal lies 18 meV per atom above another structure of this formula, one from the Materials Project in space group P2_1/c."]}, "run_times": {"this_property": ["HSE06 single point with band energies (40 atoms, 3×3×3 k-mesh, bands at 4 k-points): 40 s on 32 vCPUs (AMD EPYC).", "r²SCAN single point with independent-particle optics, 2 runs (40 atoms, 32 k-points): 27 s (1 k-point for the optics, 105 empty bands) and 11 min (154 empty bands) on 4 vCPUs (AMD EPYC).", "Together these used 68 vCPU-minutes."]}}